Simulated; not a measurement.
{"formula": "K2SnF6", "space_group": "P-3m1", "property": "band gap", "method": {"name": "HSE06, without phonons or spin–orbit coupling, but for the values that name the coupling", "program": "dft"}, "notes": ["The change that spin–orbit coupling makes to the gap is from HSE06 made self-consistent with it."], "caution": "The crystal's structure or ground state is in some doubt; see the notes after the results.", "structure": {"cell": {"a": 5.858, "c": 4.615}, "sites": [["K", "2d", "1/3", "2/3", 0.3012], ["Sn", "1a", 0, 0, 0], ["F", "6i", 0.1631, 0.8369, 0.7669]], "relaxed_in": "r²SCAN", "starting_structure": "a calculated one from the Materials Project"}, "values": {"band_gap_eV": 7.86, "gap_type": "direct", "valence_top_at": "Γ", "conduction_bottom_at": "Γ", "least_direct_gap_eV": 7.86, "band_gap_with_spin_orbit_eV": 7.86, "least_direct_gap_with_spin_orbit_eV": 7.86}, "ground_state": {"method": "r²SCAN", "program": "dft", "energy_above_hull_meV_per_atom": 0, "band_gap_eV": 6.43, "band_gap_with_spin_orbit_eV": 6.43, "magnetic_order": "none"}, "notes_on_the_results": {"notes": ["The remaining notes are on the crystal's structure and ground state.", "Learned potentials relaxed some other structures of this formula and put them higher, and DFT didn't calculate them, so one may still be lower."], "on_the_method": {"known_error": "In our tests on 19 halides to which it gave over 6 eV, HSE06 was 2 eV narrower than the measured gap on average."}}, "run_times": {"this_property": ["HSE06 single point with band energies, 2 runs (9 atoms, bands at 1 k-point): 6 s (36 k-points) and 7 s (48 k-points) on 16 vCPUs (AMD EPYC).", "HSE06+SOC single point with band energies (9 atoms, 36 k-points, bands at 1 k-point): 34 s on 16 vCPUs (AMD EPYC).", "Together these used 13 vCPU-minutes."]}}